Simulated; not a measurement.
{"formula": "Rb3AgPb2F9", "space_group": "P-3m1", "property": "orbital make-up of the electronic states", "method": {"name": "r²SCAN, with Löwdin's projections of the states", "program": "our DFT code", "known_error": "In our tests on 61 crystals, our DFT code and VASP agreed within 0.05 eV on a centre and 1 point on a share nine times in ten, but another choice of orbitals often changes a share by 10 to 60% of itself, and typically moves a centre by 0.1 eV, or by 0.3 for an early metal's d and 0.7 for a metal's p."}, "notes": ["Our DFT code projects the states on free atoms' orbitals, made orthogonal by Löwdin's method, and our own script averages over energy, so counts and shares are approximate.", "A shell's centre is the mean energy of the middle 80% of its filled states, over all its element's atoms, and its marks are the means around their 10% and 90% points. Its count includes its share of the bonds, so a formally empty shell has one too.", "What a shell has below the lowest energy that is counted, as in the 2s bands of N, O and F, is left out, so its count can be short.", "Energies are from the Fermi level, and states are counted down to −12 eV, or −17 for Rb 4p and Pb 6s. A shell may have gaps between its marks, so its centre is a mean and needn't be a level. Weight in a distant band can pull a mark far out, and the centre too.", "Densities of states are of both spins, and are converged to about 5%, except beside narrow peaks and in dips. Those at the Fermi level are averaged over about 0.1 eV, so beside a steep edge they take in its tail.", "The empty d shell of Rb isn't projected on, though those of Ca, Sr and Ba are. So the other atoms' figures take in part of that weight, and can read up to about a fifth higher than they would beside one of those three.", "The rest of the states lies in shells that aren't named, such as most elements' outer s, or in no orbital, as between the atoms. Most metals' empty p shells aren't projected on, so their neighbours' counts and shares take in part of that weight.", "These states are calculated without spin–orbit coupling, which would split Pb 6p and Rb 4p.", "The remaining notes are on the crystal's structure and ground state.", "Without a U, r²SCAN can turn an insulating oxide or halide with moments into a metal.", "r²SCAN can give a metal moments that are too large, or that the real one lacks, and can choose the wrong order."], "values": {"filled_shells": {"Rb 4p": {"electrons_per_atom": 6.0, "centre_eV": -10.42, "lower_mark_eV": -10.5, "upper_mark_eV": -10.3}, "Ag 4d": {"electrons_per_atom": 9.6, "centre_eV": -2.16, "lower_mark_eV": -4.6, "upper_mark_eV": -0.6}, "Pb 6s": {"electrons_per_atom": 1.7, "centre_eV": -5.57, "lower_mark_eV": -8.4, "upper_mark_eV": -0.7}, "Pb 6p": {"electrons_per_atom": 0.7, "centre_eV": -4.84, "lower_mark_eV": -6.4, "upper_mark_eV": -2.3}, "F 2p": {"electrons_per_atom": 5.7, "centre_eV": -3.95, "lower_mark_eV": -5.4, "upper_mark_eV": -2.8}}, "states_at_the_fermi_level_per_eV_per_atom": 0.16, "mean_states_per_eV_per_atom_in_ranges_from_the_fermi_level": {"−1.5 to 0 eV": 0.21, "−0.3 to 0 eV": 0.24, "0 to 0.3 eV": 0.21, "0 to 1.5 eV": 0.045}, "shares_at_the_fermi_level_percent": {"F 2p": 44, "Ag 4d": 32, "Pb 6s": 20, "Pb 6p": 1, "the rest": 2}, "states_at_the_fermi_level_per_eV_per_atom_of_its_element": {"Ag 4d": 0.78, "Pb 6s": 0.25, "Pb 6p": 0.017, "F 2p": 0.12}}, "structure": {"cell": {"a": 6.524, "c": 8.123}, "sites": [["Rb", "1a", 0, 0, 0], ["Rb", "2d", "1/3", "2/3", 0.3547], ["Ag", "1b", 0, 0, 0.5], ["Pb", "2d", "1/3", "2/3", 0.824], ["F", "3e", 0.5, 0, 0], ["F", "6i", 0.1646, 0.8354, 0.6602]], "relaxed_in": "r²SCAN", "starting_structure": "a calculated one from the Alexandria database"}, "ground_state": {"method": "r²SCAN", "program": "our DFT code", "energy_above_hull_meV_per_atom": 55, "magnetic_order": "antiferromagnetic"}, "notes_on_the_results": {"notes": ["Within 1.5 eV of the Fermi level the density of states, per eV and atom and averaged over about 0.1 eV, is highest (0.30) at −0.40 eV. It stays above half of that from −0.83 to +0.03 eV. Within 1.5 eV of the Fermi level it is lowest (0.000) at the upper end of that range.", "The remaining notes are on the crystal's structure and ground state.", "The ground state's Fermi level lies about 0.3 eV below a gap of about 3.7 eV, with 2 holes between them for every 30 atoms."]}, "run_times": {"this_property": ["Our DFT code, r²SCAN single point with density of states (30 atoms, 147 k-points, 576-point k-mesh for the density of states, spin-polarised): 3.1 min on 16 vCPUs (Intel Xeon)."]}}